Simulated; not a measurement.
{"formula": "Cu3V2O8", "space_group": "P-1", "property": "altermagnetism and spin splitting", "method": {"name": "r²SCAN", "program": "dft", "known_error": "Its classing of a given order agreed with a second analysis for all 137 antiferromagnets in our tests, so it is as sure as the calculated order and structure."}, "notes": ["In the calculated order, spins are opposed in all of the Cu2–Cu2 pairs at 2.92 Å and in none of the Cu1–Cu2 pairs at 3.18 Å. An element's sites are numbered as they come in the structure. The real crystal's pattern can be another.", "The remaining notes are on the crystal's structure and ground state.", "r²SCAN can choose the wrong magnetic order, or give one to a crystal that really has none."], "caution": "The crystal's structure or ground state is in some doubt; see the notes after the results.", "values": {"is_altermagnet": false, "largest_spin_moment_within_a_sphere_μB": 0.67}, "structure": {"cell": {"a": 5.078, "b": 5.416, "c": 6.501, "alpha": 69.47, "beta": 87.89, "gamma": 68.83}, "sites": [["Cu", "1a", 0, 0, 0], ["Cu", "2i", 0.2638, 0.1873, 0.3289], ["V", "2i", 0.3667, 0.3421, 0.7853], ["O", "2i", 0.1373, 0.6696, 0.6519], ["O", "2i", 0.2282, 0.1975, 0.0325], ["O", "2i", 0.3105, 0.6444, 0.167], ["O", "2i", 0.3796, 0.1396, 0.6221]], "relaxed_in": "r²SCAN", "starting_structure": "a measured one from the Crystallography Open Database"}, "ground_state": {"method": "r²SCAN", "program": "dft", "energy_above_hull_meV_per_atom": 7, "magnetic_order": "antiferromagnetic"}, "notes_on_the_results": {"notes": ["It isn't an altermagnet, since a translation takes one spin's atoms to the other's, which makes the two spins' bands the same at every k-point. None of the orders that were searched is one.", "The remaining notes are on the crystal's structure and ground state.", "Another structure of this formula, a measured one (COD 9015127) in space group P2_1/c, lies 5 meV per atom below the crystal.", "Without a U, the gap in r²SCAN of a compound with moments on an open d shell can be several times too narrow."]}}